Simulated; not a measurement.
{"material": "amorphous SiO₂/largely crystalline HfO₂ with an oxide layer of 75% Na and 25% Mo", "family": "dipole layers between amorphous silica and largely crystalline hafnia", "design": {"dopant": "Na", "codopant": "Mo", "share": 25}, "added_cations_1e14_per_cm2": {"Mo": 1.81, "Na": 5.44}, "method": "Learned potentials made this structure. NEP89 quenched the two films, and PET-MAD relaxed them, and then, with every mass set to 25 u, melted the middle of the stack at 5000 K, held it at 3200 K for 4.5 ps, cooled it to 1400 K in 9 ps and then to 100 K, and relaxed it. r²SCAN at 500 eV (PAW, Γ point, dipole correction) then relaxed it for up to 12 steps, towards 0.12 eV/Å. Atoms tagged 0 stayed where the potentials put them, and those tagged 2 moved as one body. The undoped stacks' and crystalline oxides' values were calculated beforehand in the DFT code, with the same PAW files. A threshold shift is the vacuum step of a blank, which is the same stack with a layer of HfO₂, less this stack's.", "check_against_measurements": "This method missed its check: for six elements, differences between mean shifts were 0.32 V off, where 0.25 was allowed and predicting no change gives 0.44. That supports a large change's direction, and not its size. The other quantities are unchecked. No measured shift was compared for Mo. No measured shift was compared for Na.", "limits": "There is no silicon channel, gate metal or fixed charge, and the layer was put at the interface by hand. The potentials have no explicit long-range electrostatics. PET-MAD's energies favour large dipoles more than r²SCAN's do, so it probably exaggerates differences between layers. The slab's free faces can set its gap. The melt's height is fixed by an assumed volume for each oxide, which the added thickness mostly repeats.", "note": "This is one small glass. Its step scatters from glass to glass by 0.6 to 1.2 V, depending on the layer, so only the mean of many is a prediction. A state's shares are as the DFT code divides it among the atoms, and another division would give other shares.", "zero_of_the_shifts": "The blank only adds HfO₂ to HfO₂, which should shift nothing, yet its vacuum step lies 0.26 ± 0.05 V from that of the stack with no layer, for an unknown cause. So the zero of these shifts is unsure by about that much, and those from the blank were mostly more negative than the measured ones.", "threshold_shift_of_all_cells_V": {"mean": -1.388, "standard_error": 0.07, "cells": 127, "mean_from_the_stack_with_no_layer": -1.122}, "r2SCAN": {"vacuum_step_hafnia_less_silica_eV": 0.101, "slab_gap_eV": 2.625, "highest_filled_state_shares": {"O": 0.94, "Si": 0.03, "Hf": 0.02, "Mo": 0.0, "Na": 0.02}, "lowest_empty_state_shares": {"O": 0.41, "Si": 0.01, "Hf": 0.01, "Mo": 0.55, "Na": 0.01}, "threshold_shift_V": -1.497, "largest_force_left_eV_per_angstrom": 0.76, "dopants": {"Mo": {"effective_coordination_number": 3.84, "oxygen_bond_angstrom": 1.774, "share_of_its_oxygens_on_Si": 0.12, "share_of_its_oxygens_on_Hf": 0.38}, "Na": {"effective_coordination_number": 3.5, "oxygen_bond_angstrom": 2.315, "share_of_its_oxygens_on_Si": 0.38, "share_of_its_oxygens_on_Hf": 0.38}}, "Si_O_Si_bridges": 46, "oxygens_on_one_Si": 4, "O_O_bonds": 0}, "structure_from_the_learned_potentials": {"cell_angstrom": [10.5, 10.5, 29.0], "elements": "O O Si O Si O O O O O Si Si O O O O O O O Si O O Si O O O O O Si O O O O Si O Si O Si O O Si O O O Si O O O Si O Si Si Si Si Si O O O O O O O O O Si Si Si Si O Si O Si O O O Hf O O O O O O O Hf Hf O O O O O Hf Hf O O O O O O Hf Hf O O Hf O Hf O O Hf Hf O Hf Hf O O Hf O Hf O O Hf O O O O O O Hf O Hf O O Hf O O O Hf O Hf Hf O O Hf Hf O O O O O Mo Mo Na O O O Na Na O Na Na O Na", "tags": "11101100100001111100010011001010101110101001101101000000001100000111111121221212111222211121221111211111122112211222122221212222112211121122211211111111111111111", "positions_angstrom": [[1.904, 3.61, 12.122], [10.214, 4.716, 9.59], [2.278, 0.465, 9.512], [2.556, 7.418, 8.769], [2.369, 2.064, 11.911], [8.486, 10.114, 14.899], [2.048, 0.667, 7.942], [3.734, 3.728, 6.009], [1.568, 9.549, 9.927], [0.396, 8.59, 7.725], [4.088, 7.032, 8.419], [5.14, 9.681, 6.89], [4.251, 5.845, 7.332], [6.27, 1.609, 10.301], [5.062, 10.452, 11.928], [7.906, 3.889, 12.481], [0.056, 7.427, 9.958], [0.78, 5.827, 11.763], [7.866, 5.01, 7.62], [4.957, 4.532, 6.693], [5.914, 10.472, 8.092], [8.216, 0.0, 9.411], [1.022, 4.642, 8.583], [4.654, 8.32, 7.629], [7.435, 1.328, 13.094], [6.391, 8.867, 10.239], [7.579, 8.41, 7.92], [7.849, 2.363, 8.359], [8.467, 2.362, 12.47], [9.134, 9.117, 5.848], [9.82, 2.346, 13.38], [1.551, 3.405, 7.671], [7.165, 4.281, 9.979], [1.189, 8.236, 9.073], [7.262, 9.247, 12.675], [10.136, 5.993, 10.607], [4.909, 7.893, 12.132], [7.139, 3.821, 8.439], [3.418, 5.777, 11.878], [9.204, 5.132, 5.477], [2.126, 4.975, 11.337], [6.347, 9.361, 5.815], [3.873, 10.435, 6.217], [2.206, 4.889, 9.699], [5.92, 9.107, 11.787], [7.524, 7.031, 5.734], [6.09, 5.643, 11.901], [1.681, 1.618, 10.462], [2.306, 0.413, 6.359], [3.885, 0.441, 9.709], [7.704, 5.474, 6.071], [7.001, 9.549, 8.915], [0.225, 5.644, 5.864], [2.143, 3.384, 6.129], [7.676, 8.526, 6.295], [5.615, 3.677, 7.91], [6.231, 4.824, 5.665], [2.024, 1.841, 5.625], [4.83, 6.599, 9.78], [8.816, 2.003, 10.921], [0.423, 7.21, 5.408], [0.58, 5.734, 7.458], [1.295, 9.807, 5.693], [1.266, 4.502, 5.3], [0.193, 8.676, 6.133], [4.8, 6.468, 11.396], [7.451, 4.975, 11.388], [7.803, 1.526, 9.758], [8.646, 6.108, 11.227], [7.237, 10.407, 13.947], [10.101, 8.233, 14.004], [4.832, 1.117, 10.845], [9.223, 6.928, 21.865], [9.099, 2.722, 18.062], [7.474, 9.681, 23.639], [5.726, 8.392, 23.259], [4.019, 0.28, 19.998], [2.228, 4.408, 21.676], [3.982, 8.266, 19.91], [3.977, 1.998, 23.698], [0.326, 2.085, 16.096], [5.963, 2.803, 17.998], [8.148, 3.369, 15.507], [9.23, 3.149, 23.264], [0.475, 0.564, 22.165], [5.731, 4.4, 21.679], [0.479, 1.998, 23.692], [5.722, 5.548, 17.954], [0.424, 0.318, 19.961], [7.49, 3.055, 19.978], [9.224, 8.393, 23.258], [9.262, 9.368, 19.606], [3.971, 9.682, 23.633], [7.475, 7.24, 23.686], [2.305, 5.558, 18.053], [0.106, 9.739, 16.364], [3.838, 3.108, 19.298], [7.425, 0.275, 20.114], [7.475, 5.809, 22.159], [7.481, 1.593, 18.58], [5.831, 0.265, 18.027], [4.044, 5.56, 20.042], [5.699, 9.415, 19.576], [0.73, 3.022, 19.216], [2.278, 9.543, 19.509], [3.972, 7.242, 23.685], [3.975, 4.437, 23.631], [2.237, 4.277, 19.58], [0.271, 1.355, 18.088], [0.471, 9.683, 23.63], [3.974, 5.811, 22.159], [7.538, 6.878, 18.174], [7.467, 5.563, 19.933], [7.479, 1.996, 23.7], [3.976, 0.564, 22.171], [0.477, 4.439, 23.627], [3.997, 6.881, 18.46], [5.729, 9.651, 21.681], [2.226, 6.93, 21.861], [5.73, 3.146, 23.266], [2.228, 1.678, 21.877], [5.632, 8.033, 17.963], [5.725, 6.924, 21.869], [0.583, 8.304, 19.793], [2.223, 9.654, 21.675], [9.228, 4.403, 21.676], [2.228, 3.15, 23.261], [5.728, 1.675, 21.884], [4.154, 1.559, 17.976], [5.822, 10.383, 14.608], [9.226, 1.679, 21.88], [7.477, 0.561, 22.172], [0.465, 5.528, 19.998], [7.466, 8.27, 19.688], [3.964, 2.152, 16.224], [2.224, 8.394, 23.255], [2.224, 0.59, 18.074], [5.774, 4.214, 19.488], [0.474, 5.813, 22.154], [7.48, 4.437, 23.634], [9.219, 9.654, 21.679], [9.236, 4.2, 19.481], [0.572, 6.883, 18.285], [0.476, 7.243, 23.681], [0.061, 4.683, 14.878], [9.216, 5.55, 18.031], [9.339, 8.041, 18.086], [3.998, 2.287, 11.566], [9.636, 8.407, 15.723], [9.805, 3.173, 15.088], [9.3, 8.649, 11.931], [7.954, 7.628, 16.148], [9.038, 0.244, 18.135], [2.362, 8.092, 17.993], [0.501, 0.313, 14.376], [5.761, 3.597, 15.943], [2.114, 1.085, 13.09], [1.08, 6.5, 14.16], [6.4, 9.325, 16.346], [0.3, 7.062, 16.223], [3.956, 0.938, 14.372]]}, "structure_after_r2SCAN": {"cell_angstrom": [10.5, 10.5, 29.0], "elements": "O O Si O Si O O O O O Si Si O O O O O O O Si O O Si O O O O O Si O O O O Si O Si O Si O O Si O O O Si O O O Si O Si Si Si Si Si O O O O O O O O O Si Si Si Si O Si O Si O O O Hf O O O O O O O Hf Hf O O O O O Hf Hf O O O O O O Hf Hf O O Hf O Hf O O Hf Hf O Hf Hf O O Hf O Hf O O Hf O O O O O O Hf O Hf O O Hf O O O Hf O Hf Hf O O Hf Hf O O O O O Mo Mo Na O O O Na Na O Na Na O Na", "tags": "11101100100001111100010011001010101110101001101101000000001100000111111121221212111222211121221111211111122112211222122221212222112211121122211211111111111111111", "positions_angstrom": [[1.934, 3.602, 12.153], [10.219, 4.706, 9.59], [2.292, 0.462, 9.525], [2.556, 7.418, 8.769], [2.476, 2.076, 11.949], [8.891, 9.948, 14.276], [2.048, 0.667, 7.942], [3.734, 3.728, 6.009], [1.587, 9.545, 9.92], [0.396, 8.59, 7.725], [4.088, 7.032, 8.419], [5.14, 9.681, 6.89], [4.251, 5.845, 7.332], [6.3, 1.595, 10.291], [5.037, 10.491, 11.946], [7.962, 3.879, 12.517], [0.086, 7.385, 9.918], [0.807, 5.794, 11.75], [7.866, 5.01, 7.62], [4.957, 4.532, 6.693], [5.914, 10.472, 8.092], [8.218, -0.003, 9.401], [1.022, 4.642, 8.583], [4.654, 8.32, 7.629], [7.464, 1.317, 13.018], [6.293, 8.883, 10.19], [7.579, 8.41, 7.92], [7.849, 2.363, 8.359], [8.559, 2.346, 12.497], [9.134, 9.117, 5.848], [9.908, 2.283, 13.428], [1.551, 3.405, 7.671], [7.175, 4.286, 9.986], [1.189, 8.236, 9.073], [7.142, 9.152, 12.631], [10.162, 5.996, 10.61], [4.813, 7.893, 12.068], [7.139, 3.821, 8.439], [3.463, 5.702, 11.87], [9.204, 5.132, 5.477], [2.142, 4.947, 11.327], [6.347, 9.361, 5.815], [3.873, 10.435, 6.217], [2.22, 4.856, 9.69], [5.826, 9.11, 11.734], [7.524, 7.031, 5.734], [6.137, 5.679, 11.913], [1.718, 1.575, 10.541], [2.306, 0.413, 6.359], [3.9, 0.438, 9.702], [7.704, 5.474, 6.071], [7.001, 9.549, 8.915], [0.225, 5.644, 5.864], [2.143, 3.384, 6.129], [7.676, 8.526, 6.295], [5.615, 3.677, 7.91], [6.231, 4.824, 5.665], [2.024, 1.841, 5.625], [4.842, 6.551, 9.76], [8.862, 2.035, 10.916], [0.423, 7.21, 5.408], [0.58, 5.734, 7.458], [1.295, 9.807, 5.693], [1.266, 4.502, 5.3], [0.193, 8.676, 6.133], [4.811, 6.443, 11.376], [7.48, 4.949, 11.407], [7.84, 1.522, 9.769], [8.681, 6.08, 11.269], [7.424, 10.353, 13.824], [10.809, 7.786, 14.138], [4.856, 1.137, 10.824], [10.427, 7.441, 22.028], [10.352, 3.25, 18.196], [8.677, 10.194, 23.802], [6.93, 8.905, 23.422], [5.213, 0.792, 20.128], [3.432, 4.922, 21.838], [5.173, 8.785, 20.075], [5.181, 2.511, 23.861], [1.177, 2.17, 16.091], [7.084, 3.294, 18.162], [8.798, 2.617, 16.086], [10.434, 3.663, 23.426], [1.679, 1.078, 22.328], [6.935, 4.913, 21.842], [1.683, 2.512, 23.855], [6.903, 6.038, 18.158], [1.605, 0.851, 20.118], [8.691, 3.547, 20.047], [10.428, 8.906, 23.421], [10.436, 9.881, 19.728], [5.175, 10.196, 23.796], [8.679, 7.754, 23.849], [3.513, 6.063, 18.234], [0.616, 9.914, 15.877], [5.016, 3.583, 19.498], [8.648, 0.812, 20.207], [8.679, 6.322, 22.322], [8.68, 2.112, 18.597], [7.025, 0.752, 18.137], [5.238, 6.07, 20.21], [6.912, 9.946, 19.729], [1.934, 3.55, 19.433], [3.465, 10.035, 19.686], [5.176, 7.756, 23.848], [5.179, 4.951, 23.794], [3.464, 4.79, 19.765], [1.493, 1.914, 18.317], [1.675, 10.197, 23.793], [5.178, 6.325, 22.322], [8.676, 7.322, 18.436], [8.638, 6.051, 20.136], [8.683, 2.509, 23.863], [5.18, 1.078, 22.334], [1.681, 4.952, 23.79], [5.191, 7.402, 18.637], [6.933, 10.164, 21.844], [3.43, 7.444, 22.024], [6.934, 3.66, 23.429], [3.432, 2.192, 22.04], [6.846, 8.538, 18.167], [6.929, 7.438, 22.032], [1.734, 8.828, 19.963], [3.427, 10.168, 21.838], [10.432, 4.917, 21.839], [3.432, 3.663, 23.424], [6.932, 2.188, 22.047], [5.332, 2.036, 18.156], [6.23, 10.342, 14.831], [10.43, 2.192, 22.042], [8.681, 1.075, 22.335], [1.684, 6.045, 20.176], [8.682, 8.781, 19.878], [4.925, 2.64, 16.433], [3.428, 8.908, 23.418], [3.373, 1.039, 18.214], [6.948, 4.688, 19.665], [1.678, 6.327, 22.316], [8.684, 4.95, 23.797], [10.423, 10.167, 21.842], [10.445, 4.678, 19.671], [1.764, 7.355, 18.516], [1.68, 7.756, 23.844], [0.12, 4.506, 15.054], [10.399, 6.048, 18.277], [10.524, 8.526, 18.156], [4.053, 2.368, 11.466], [10.648, 8.254, 15.845], [10.296, 2.849, 15.228], [8.871, 7.873, 13.147], [8.937, 7.738, 16.336], [10.318, 0.735, 18.226], [3.521, 8.595, 18.184], [0.583, -0.113, 13.626], [6.726, 3.948, 16.063], [2.359, 1.149, 13.192], [1.716, 5.987, 14.454], [7.655, 9.794, 16.431], [1.559, 7.247, 16.429], [4.333, 1.084, 14.774]]}, "run_times": ["melt and quench of 2 cells with the learned potential PET-MAD, 64 runs (161 atoms): 1,928 to 7,036 s each on 4 vCPUs (AMD EPYC, Intel Xeon).", "r²SCAN relaxation, 127 runs (161 atoms): 103 to 718 s each on 16 vCPUs (AMD EPYC, Intel Xeon).", "HSE06 single point, 4 runs (161 atoms): 745 to 790 s each on 16 vCPUs (AMD EPYC, Intel Xeon)."]}